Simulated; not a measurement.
{"formula": "Fr2Fe3F8", "space_group": "C2/m", "property": "effective masses", "method": {"name": "r²SCAN+U without spin–orbit coupling or phonons, as the bare bands' conductivity masses, averaged over each edge's carriers at 300 K", "program": "The DFT code and BoltzTraP2 26.3.1"}, "notes": ["A carrier's mass is the harmonic mean over directions.", "The distance to the next band is the least at one k-point, among the states within 0.1 eV of the edge.", "A density-of-states mass is that of one band with both spins which would hold as many carriers.", "The moments are held in their order, which a real crystal may have lost at 300 K. Another order, even of nearly the same energy, can halve or double a heavy mass.", "Values are capped at 50 mₑ. A heavier mass is only rough, and the interpolation's noise can make it far too light.", "These masses can depend strongly on the U, and with the same U two codes differed by a quarter in one of our tests. Real carriers in such a crystal may hop as small polarons, which are left out.", "Coordinates of k are in the reciprocal axes of the conventional cell.", "The remaining notes are on the crystal's structure and ground state.", "Nearly all the compounds of Fr from which the hull is built are copies of like elements' compounds, so a missing competing phase is likelier than usual.", "In our tests on five chlorides and bromides, the gap in r²SCAN with a U was up to 1.5 eV too narrow. We have tested no fluoride, whose gap may be several eV too narrow.", "r²SCAN+U can choose the wrong magnetic order, or give one to a crystal that really has none."], "caution": "Some of these results are doubtful; see the notes after them.", "values": {"electron_mass_mₑ": 0.46, "electron_masses_by_direction_mₑ": {"along b": 0.42, "along c": 0.44, "normal to the bc plane": 0.53}, "electron_density_of_states_mass_mₑ": 0.29, "effective_density_of_conduction_states_at_300_K_per_cm3": 3.9e+18, "conduction_bottom_at": "Γ", "distance_to_the_next_conduction_band_of_its_spin_eV": 2.17, "distance_to_the_conduction_bottom_of_the_other_spin_eV": 0.2, "hole_mass_mₑ": "over 50", "hole_masses_by_direction_mₑ": {"along c": "over 50", "along b": "over 50", "normal to the bc plane": "over 50"}, "hole_density_of_states_mass_mₑ": 26, "effective_density_of_valence_states_at_300_K_per_cm3": 3.4e+21, "valence_top_at": "zone-boundary point k = (0.5, 0.5, −0.5)", "distance_to_the_next_valence_band_of_its_spin_eV": 0.0, "distance_to_the_valence_top_of_the_other_spin_eV": 1.53}, "structure": {"cell": {"a": 14.117, "b": 6.651, "c": 5.549, "beta": 108.65}, "sites": [["Fr", "4i", 0.279, 0, 0.8131], ["Fe", "2a", 0, 0, 0], ["Fe", "4h", 0, 0.256, 0.5], ["F", "4i", 0.0801, 0, 0.3981], ["F", "4i", 0.4059, 0, 0.4918], ["F", "8j", 0.0789, 0.2098, 0.8688]], "relaxed_in": "r²SCAN+U (U = 2.5 eV on Fe)", "starting_structure": "a guess, made by putting other elements into a known structure and scaling its cell"}, "ground_state": {"method": "r²SCAN+U", "program": "dft", "energy_above_hull_meV_per_atom": 32, "magnetic_order": "ferromagnetic", "kind_of_order_is_decided_in_this_method": false}, "notes_on_the_results": {"notes": ["Holes, whose edge lies at the zone-boundary point k = (0.5, 0.5, −0.5): 60 mₑ along c, 120 along b and 2000 normal to the bc plane, with a harmonic mean of 120. Their density-of-states mass, that of one band with both spins which would hold as many carriers as all their valleys do, is 26.2 mₑ. At the edge's own wavevector, the next band of its spin lies 0.10 eV lower. Among the states within 0.1 eV of the edge, that vertical distance falls to zero. The other spin's edge lies about 1.53 eV lower.", "HSE06 puts the valence top at zone-boundary point k = (1, 0, −0.5), so the holes' masses may differ from these.", "The remaining notes are on the crystal's structure and ground state.", "The magnetic order is undecided, since the lowest states are too close to rank with confidence."], "on_the_method": {"known_error": "We have no test on magnets or on bands as narrow as its holes', whose masses depend strongly on the functional and the U, and whose real carriers often hop as small polarons."}}, "run_times": {"this_property": ["r²SCAN+U single point with band energies, 6 runs (13 atoms, 160 k-points, spin-polarised): from 37 s (bands at 1 k-point) to 82 s (bands at 320 k-points) on 16 vCPUs (Intel Xeon), summing to 6.6 min.", "BoltzTraP2, band interpolation and Boltzmann transport (13 atoms, 5 bands, 268 irreducible k-points): 7 s on 4 vCPUs (AMD EPYC).", "Together these used 1.8 vCPU-hours."]}}